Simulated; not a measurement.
{"formula": "Cs2TiI6", "space_group": "Fm-3m", "property": "band gap under pressure", "method": {"name": "r²SCAN+rVV10, from cells of slightly less and more volume with the shape and atoms relaxed, at 0 K", "program": "dft", "known_error": "In our tests of r²SCAN on nine mostly stiff crystals without moments, the gap's dE/d ln V was on average 1.0 eV from the measured one and its dE/dP 7 meV per GPa, though a soft crystal's error per GPa can be many times that."}, "notes": ["The slopes leave out spin–orbit coupling, which can change them.", "The remaining notes are on the crystal's structure and ground state.", "With spin–orbit coupling a gap in r²SCAN+rVV10 is usually too narrow, so it needn't be nearer the real one than the gap without."], "caution": "Some of these results are doubtful; see the notes after them.", "structure": {"cell": {"a": 11.42}, "sites": [["Cs", "8c", 0.25, 0.25, 0.25], ["Ti", "4a", 0, 0, 0], ["I", "24e", 0.2416, 0, 0]], "relaxed_in": "r²SCAN+rVV10", "starting_structure": "a calculated one from the Materials Project"}, "values": {"gap_slope_with_pressure_meV_per_GPa": -71.8, "gap_slope_with_log_volume_eV": 1.02, "least_direct_gap_slope_with_log_volume_eV": 0.91, "hydrostatic_bulk_modulus_GPa": 14.1}, "ground_state": {"method": "r²SCAN+rVV10", "program": "dft", "energy_above_hull_meV_per_atom": 0, "band_gap_eV": 1.02, "band_gap_with_spin_orbit_eV": 0.88, "magnetic_order": "none"}, "notes_on_the_results": {"notes": ["With 2% less and more volume (steps of 0.02 in ln V), and the shape and atoms relaxed, the pressure changes by +0.30 and −0.26 GPa, which is a bulk modulus of 14.1 GPa.", "The r²SCAN+rVV10 gap changes by −20 meV when squeezed and by +20 meV when stretched, so dE/d ln V is 1.02 eV and dE/dP is −71.8 meV per GPa.", "The least direct gap changes by −18 meV when squeezed and by +18 meV when stretched, so its dE/d ln V is 0.91 eV and its dE/dP is −64.7 meV per GPa.", "A slope of under 1 eV in the volume is within the method's error, so even its sign is unsure.", "The remaining notes are on the crystal's structure and ground state.", "At its size, the gap in r²SCAN+rVV10 is typically 20 to 40% too narrow, by our tests, and can be under half the real one."]}, "run_times": {"this_property": ["r²SCAN+rVV10 relaxation in a fixed cell, 3 runs (9 atoms, 5×5×5 k-mesh): from 7 s (2 steps) to 11 s (3 steps) on 16 vCPUs (Intel Xeon), summing to 28 s.", "r²SCAN+rVV10 single point with band energies, 3 runs (9 atoms, 3×3×3 k-mesh, bands at 9 k-points): 11 to 12 s each on 4 vCPUs (Intel Xeon), summing to 34 s.", "Together these used 9.7 vCPU-minutes."]}}